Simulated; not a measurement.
{"formula": "GaS", "space_group": "P6_3/mmc", "property": "the gap and the moments in HISS, a hybrid with two range separations", "method": {"name": "a middle-range hybrid, starting from the crystal as relaxed in r²SCAN+rVV10", "program": "dft", "run_in": "HISS", "in_general": "HISS has exact exchange only at middle range (Lucero et al., 2012). Spin–orbit coupling and zero-point motion are left out. Allowing for those, in our tests it usually beat HSE06 in main-group semiconductors above 1.5 eV (tetrahedral ones mostly within 0.3), copper and silver halides, and wide-gap ionic crystals, though there it stays too narrow. Narrower gaps were too wide, and transition-metal oxides' by up to 3 eV. The DFT code gives the levels and the moments, and our own scripts find the band edges among them.", "caveats": ["The authors of HISS fitted its three parameters partly to the band gaps of a small set of solids, and this crystal may have been among them."]}, "notes": ["The DFT code calculated the crystal as relaxed in r²SCAN+rVV10, with no atom moved, in HISS, which has exact exchange only at middle range, on PBE: at most 36%, where two electrons are 0.8 Å apart, and none where they meet or are far apart."], "structure": {"cell": {"a": 3.579, "c": 15.565}, "sites": [["Ga", "4f", "1/3", "2/3", 0.1717], ["S", "4f", "1/3", "2/3", 0.6029]], "relaxed_in": "r²SCAN+rVV10", "starting_structure": "a measured one from the Crystallography Open Database"}, "values": {"band_gap_by_HISS_in_eV": 2.64, "excess_of_the_least_direct_gap_over_the_band_gap_by_HISS_in_eV": 0.62}, "notes_on_the_results": {"notes": ["Band gap (HISS): 2.64 eV, indirect, from Γ to M. The least direct gap is 3.26 eV, at Γ. r²SCAN+rVV10's own gap is 1.86 eV, and its least direct gap is 2.24 eV."]}, "run_times": {"this_calculation": ["HISS single point with band energies (8 atoms, 98 k-points, bands at 4 k-points): 37 s on 16 vCPUs (AMD EPYC)."]}}